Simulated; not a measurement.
{"formula": "DyFe4Al8", "space_group": "I4/mmm", "property": "magnetic moments under pressure", "method": {"name": "r²SCAN, from cells of slightly less and more volume with the shape and atoms relaxed, at 0 K", "program": "our DFT code", "known_error": "In our tests of r²SCAN on three strongly magnetic metals, the net moment's fall with pressure was within 12% of the measured one in two of them, but three times too small in YFe₂, and in 29 crystals whose d ln m/d ln V was 1 or more, another meta-GGA found no magnetic order in half, and typically differed by a factor of two in the rest; none of those tests used our PAW files with 4f in the core."}, "notes": ["The remaining notes are on the crystal's structure and ground state.", "Dy is calculated as trivalent, with its 4f electrons held in the core, so their moment and levels are left out. Its PAW file is pslibrary's, regenerated with an added f projector that was set by agreement with VASP.", "r²SCAN can give a metal moments that are too large, or that the real one lacks, and can choose the wrong order."], "structure": {"cell": {"a": 8.713, "c": 4.992}, "sites": [["Dy", "2a", 0, 0, 0], ["Fe", "8f", 0.25, 0.25, 0.25], ["Al", "8i", 0.3415, 0, 0], ["Al", "8j", 0.278, 0.5, 0]], "relaxed_in": "r²SCAN", "starting_structure": "a calculated one from the Materials Project"}, "values": {"log_moment_slope_with_log_volume": 1.53, "hydrostatic_bulk_modulus_GPa": 119}, "ground_state": {"method": "r²SCAN", "program": "our DFT code", "energy_above_hull_meV_per_atom": 0, "magnetic_order_without_4f_moments": "ferromagnetic"}, "notes_on_the_results": {"notes": ["With 2% less and more volume (steps of 0.02 in ln V), and the shape and atoms relaxed, in the same magnetic order, the pressure changes by +2.49 and −2.26 GPa, which is a bulk modulus of 119 GPa. Each 1% of volume changes a by 0.33% and c by 0.34%.", "The integral of the spin density's size, which is 0.74 μB per atom, changes by −2.95% when squeezed and by +3.16% when stretched, so d ln m/d ln V is 1.53. The net moment changes by −0.204 and +0.209 μB per formula unit."]}, "run_times": {"this_property": ["Our DFT code, r²SCAN relaxation in a fixed cell, 5 runs (13 atoms, 500 k-points, spin-polarised): from 18 s (2 steps) to 48 s (4 steps) on 16 vCPUs (AMD EPYC), summing to 2.2 min."]}}